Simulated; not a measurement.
{"material": "amorphous Bi₅₇Ta₂₂Nb₂₁ oxide", "family": "optical oxide films and glasses", "design": {"base": "Bi", "second": "Ta", "second_percent": 22, "third": "Nb", "third_percent": 21, "fourth": null, "fourth_percent": 0}, "nominal_atomic_percent": {"Bi": 19.45, "Nb": 7.17, "O": 65.87, "Ta": 7.51}, "method": "One cell of this glass, which learned potentials quenched from the melt and DFT then relaxed. One cell's values scatter about the glass's. Springs kept the hot anions from pairing. So fast a quench leaves more disorder than a real glass has, and the composition may really crystallise or unmix. VASP then calculated the cells in r²SCAN+rVV10 at one k-point, without spin. A cell counts as relaxed if no force is over 0.15 eV/Å. A learned potential proposes how the ions follow a strain or a field, and directions in which it slides are pinned. That can leave one cell's modulus a fifth too high. The moduli are Voigt's averages, an upper bound. Neighbours are counted within 1.32 times the cation's usual distance to its three nearest anions, and their means are over the cations. The mean bond length averages each kind of bond's median. The formation energy is from the elements' crystals and molecules, whose runs had their own cutoff and k-meshes, with no correction. The electrons' responses are plain r²SCAN's. ε∞ and the Born charges are from our DFT code, by perturbation theory on a 3×3×3 mesh, and the ions' part of κ from its r²SCAN+rVV10 forces at one k-point. For the charges and the ions' part, our DFT code first relaxed each cell's atoms and volume again, in r²SCAN+rVV10. ε∞, the other values and any relaxed structure shown are of the cells as VASP had relaxed them. The spectrum is VASP's, of independent electrons on a 2×2×2 mesh, with the empty bands raised by HSE06's shift. Tauc's line is fitted where α is 30,000 to 200,000 per cm, and no gap is given where it ends well below the cells' lowest transitions. The index is at 633 nm, from our DFT code's ε∞, with that spectrum's dispersion.", "check_against_measurements": {"summary": "Against measurements on dense films and bulk glasses of oxides and oxynitrides, this method's mean error, and its root-mean-square error in a change, were: density 1% low and 5% (45 cases); Young's modulus 18% low and 21% (29 cases); index 1% high and 3% (34 cases); dielectric constant κ 3% low and 37% (76 cases); Tauc gap 13% low and 23% (31 cases, and 1 with no value). Over amorphous materials of all sorts, they were 1% high and 2% for 50 bond lengths, and 1% high and 13% for 53 coordination numbers. No formation energy or thermal conductivity was compared. Those cases had ε∞, the Born charges and the forces from VASP, so the index and κ with our DFT code's haven't been compared with measurements.", "properties": {"density": {"bar": "met", "least_change_taken_as_resolved": "12%"}, "Young's modulus": {"bar": "missed, with an error in a change of 21% (23% among films), against a bar of 11% and 64% for predicting no change", "least_change_taken_as_resolved": "26%"}, "refractive index": {"bar": "missed, with an error in a change of 4.1% among films, against a bar of 3.5% and 19% for predicting no change", "least_change_taken_as_resolved": "7%"}, "dielectric constant κ": {"bar": "missed, with an error in a change of 37% (45% among films), against a bar of 15% and 90% for predicting no change", "least_change_taken_as_resolved": "57%"}, "Tauc gap": {"bar": "missed, with an error in a change of 23%, against a bar of 9% and 39% for predicting no change", "least_change_taken_as_resolved": "26%"}, "mean bond length": {"bar": "missed, with an error in a change of 2.7% among films, against a bar of 2% and 22% for predicting no change", "least_change_taken_as_resolved": "4%"}, "mean coordination number": {"bar": "missed, with an error in a change of 13% (15% among films), against a bar of 10% and 69% for predicting no change", "least_change_taken_as_resolved": "17%"}}}, "atoms_in_the_cell": {"Bi": 19, "Nb": 7, "O": 66, "Ta": 8}, "density_g_per_cm3": 7.216, "youngs_modulus_gpa": 54.437, "mean_coordination": 5.853, "mean_bond_length_angstrom": 2.197, "formation_energy_ev_per_atom": -2.194, "static_dielectric_constant": 33.059, "refractive_index": 2.234, "tauc_gap_ev": 3.79, "bulk_modulus_gpa": 40.9, "shear_modulus_gpa": 21.295, "electronic_dielectric_constant": 4.708, "hse06_gap_between_levels_at_gamma_ev": 4.003, "failures": [], "structure_from_the_learned_potential": {"cubic_cell_side_angstrom": 12.141, "positions_angstrom": {"Bi": [[2.856, 1.177, 2.138], [4.61, 6.174, 0.042], [7.249, 8.628, 1.845], [4.226, 8.294, 7.922], [9.947, 9.937, 6.005], [3.648, 9.483, 1.353], [6.629, 8.959, 10.716], [4.162, 10.975, 4.989], [0.261, 0.521, 11.291], [4.526, 2.568, 5.227], [9.993, 6.555, 3.109], [10.829, 5.055, 6.934], [11.633, 4.212, 1.134], [9.61, 11.551, 2.365], [6.951, 3.006, 11.226], [1.338, 11.353, 7.286], [9.003, 3.199, 4.342], [11.115, 9.176, 0.577], [5.628, 11.897, 7.828]], "Nb": [[8.728, 12.018, 10.428], [7.184, 5.692, 9.234], [7.687, 6.652, 6.214], [0.963, 3.963, 4.241], [10.07, 1.024, 7.496], [0.913, 10.128, 3.483], [0.856, 8.252, 5.982]], "O": [[1.865, 0.748, 0.342], [0.195, 9.457, 7.292], [9.488, 1.901, 11.134], [5.826, 6.569, 10.222], [7.657, 10.769, 9.646], [11.629, 7.624, 2.234], [3.73, 0.004, 6.713], [7.312, 4.855, 7.309], [1.527, 11.809, 9.781], [4.532, 12.098, 1.208], [7.148, 2.086, 4.716], [7.098, 11.812, 2.885], [4.82, 9.566, 9.785], [8.772, 8.169, 5.854], [8.963, 10.765, 4.273], [10.581, 7.679, 11.435], [8.63, 0.092, 6.469], [10.182, 12.069, 9.026], [5.783, 5.891, 1.764], [6.189, 11.679, 5.502], [7.235, 0.466, 11.658], [7.992, 7.524, 0.246], [11.563, 9.36, 4.72], [7.793, 4.234, 2.817], [2.372, 3.125, 5.042], [2.481, 7.759, 6.627], [2.731, 9.928, 8.448], [11.912, 6.739, 6.13], [10.989, 2.505, 8.407], [6.794, 7.174, 7.886], [6.262, 3.84, 9.338], [8.03, 1.418, 8.957], [9.832, 5.661, 1.183], [1.695, 5.641, 3.682], [6.793, 10.319, 0.637], [11.392, 0.291, 6.514], [11.22, 4.857, 3.221], [9.741, 11.076, 11.624], [0.94, 5.708, 1.05], [0.808, 2.916, 2.73], [5.044, 9.73, 6.755], [4.19, 0.882, 4.085], [9.38, 9.267, 1.862], [6.546, 6.586, 4.917], [8.837, 3.96, 9.184], [9.01, 2.683, 6.708], [11.669, 11.08, 2.659], [5.351, 3.904, 0.24], [8.747, 6.685, 9.661], [1.414, 9.14, 1.837], [4.78, 3.626, 3.343], [5.286, 8.26, 0.304], [6.006, 1.95, 7.27], [9.261, 5.484, 5.593], [6.498, 2.052, 1.557], [0.001, 2.582, 10.872], [1.776, 10.385, 5.337], [11.762, 3.773, 5.599], [2.238, 11.408, 2.966], [1.517, 8.196, 4.06], [10.594, 4.839, 11.02], [2.837, 9.968, 11.681], [7.731, 5.024, 11.307], [3.114, 7.306, 1.582], [4.371, 0.106, 9.711], [9.366, 1.135, 3.756]], "Ta": [[7.475, 2.914, 7.913], [6.37, 0.181, 1.201], [7.73, 0.265, 4.762], [3.218, 10.857, 10.048], [1.414, 7.021, 2.366], [6.073, 4.026, 2.112], [9.254, 6.31, 11.546], [10.406, 3.149, 10.127]]}}, "structure_relaxed_by_dft": {"cubic_cell_side_angstrom": 11.792, "positions_angstrom": {"Bi": [[2.742, 1.029, 1.725], [3.656, 5.555, 11.466], [5.357, 7.261, 2.275], [4.341, 8.568, 8.048], [10.037, 9.917, 6.087], [3.163, 9.321, 0.595], [6.358, 8.885, 11.194], [4.444, 10.322, 4.476], [0.392, 0.664, 10.62], [4.68, 2.053, 4.756], [10.067, 6.939, 3.243], [10.619, 4.999, 6.922], [11.445, 4.112, 1.297], [9.736, 11.1, 2.063], [6.18, 2.321, 10.44], [1.817, 11.524, 6.877], [8.542, 3.65, 3.868], [10.879, 8.39, 0.038], [5.675, 11.696, 7.414]], "Nb": [[8.485, 11.34, 10.031], [6.222, 5.612, 8.759], [7.565, 6.732, 5.965], [1.333, 3.842, 4.283], [10.098, 1.279, 7.394], [1.099, 9.723, 3.313], [1.194, 8.175, 6.01]], "O": [[2.299, 1.309, 11.327], [0.637, 9.605, 7.161], [8.871, 1.436, 10.835], [4.523, 6.018, 9.243], [7.295, 10.393, 9.021], [11.345, 6.704, 1.455], [3.879, 0.231, 5.682], [7.188, 4.91, 6.929], [1.772, 0.55, 9.004], [4.119, 11.666, 0.4], [7.44, 2.318, 5.266], [7.363, 11.453, 2.685], [4.475, 9.884, 10.421], [8.605, 8.269, 5.911], [9.282, 10.756, 4.164], [9.297, 7.164, 11.289], [8.821, 0.241, 6.236], [9.914, 11.66, 8.708], [4.84, 5.311, 1.542], [6.33, 11.64, 5.131], [7.017, 11.268, 11.572], [7.15, 7.182, 1.088], [11.45, 9.126, 4.682], [6.531, 3.69, 3.158], [2.631, 2.766, 5.067], [2.825, 7.737, 6.781], [3.467, 10.683, 8.255], [0.007, 6.832, 6.454], [10.917, 2.371, 8.851], [6.424, 7.176, 7.558], [5.988, 3.691, 8.719], [7.586, 1.343, 8.301], [8.963, 5.451, 2.091], [2.392, 5.257, 3.638], [5.545, 9.607, 1.362], [11.478, 0.699, 6.416], [11.7, 5.419, 3.468], [9.502, 10.214, 11.035], [1.528, 5.137, 0.988], [0.791, 2.831, 2.815], [5.238, 9.597, 6.465], [4.744, 0.288, 2.93], [9.865, 8.978, 1.817], [6.661, 6.686, 4.441], [8.516, 3.664, 9.023], [9.309, 2.937, 6.696], [0.05, 11.143, 2.726], [4.703, 3.608, 11.405], [7.157, 6.018, 10.282], [0.994, 8.604, 1.773], [3.944, 2.759, 2.207], [4.778, 7.47, 11.747], [5.526, 2.165, 6.809], [9.201, 5.658, 5.427], [6.138, 1.699, 0.982], [11.455, 2.638, 11.395], [2.184, 9.981, 5.043], [0.078, 3.878, 5.73], [2.756, 10.385, 2.569], [1.532, 7.713, 4.069], [9.712, 4.567, 11.364], [1.848, 10.509, 11.004], [7.163, 4.147, 0.444], [3.088, 7.176, 1.78], [4.719, 0.956, 9.588], [8.984, 1.618, 3.26]], "Ta": [[7.293, 2.922, 7.284], [5.957, 11.61, 1.403], [8.003, 0.472, 4.504], [3.332, 11.555, 10.145], [1.435, 6.544, 2.428], [5.57, 3.519, 1.545], [8.215, 5.781, 0.278], [9.741, 2.999, 10.276]]}}, "run_times": ["r²SCAN response to a field in our DFT code, 8 runs (99 to 100 atoms): 39 to 57 s each on one H100.", "r²SCAN+rVV10 relaxation in our DFT code, 4 runs (99 to 100 atoms): 74 to 101 s each on 8 vCPUs (AMD EPYC).", "r²SCAN+rVV10 force constants in our DFT code, along moves proposed by the learned potential PET-MAD-S 1.6, 4 runs (99 to 100 atoms): 205 to 329 s each on 8 vCPUs (AMD EPYC, Intel Xeon)."]}